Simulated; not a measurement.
{"formula": "Ca8Cu2Zn", "space_group": "Cm", "property": "electric field gradients and quadrupole couplings", "method": {"name": "r²SCAN", "program": "dft", "known_error": "In our tests on 74 crystals, 83 quadrupole couplings of various elements lay typically 10% from the measured ones, and within 25% four times in five, though small ones can be far off."}, "notes": ["The gradients are for atoms at rest. Vzz is the tensor's principal value of largest size. A coupling is the size of eQVzz/h, for the isotope's tabulated quadrupole moment Q (Stone, IAEA, INDC(NDS)-0833, 2021). A site's number counts its element's sites in the structure's order."], "caution": "Some of these results are doubtful; see the notes after them.", "structure": {"cell": {"a": 9.11, "b": 13.352, "c": 6.069, "beta": 105.79}, "sites": [["Ca", "2a", 0, 0, 0], ["Ca", "2a", 0.2648, 0, 0.6192], ["Ca", "4b", 0.1286, 0.2711, 0.8045], ["Ca", "4b", 0.3314, 0.3687, 0.395], ["Ca", "4b", 0.4292, 0.1323, 0.2064], ["Cu", "4b", 0.133, 0.1862, 0.3134], ["Zn", "2a", 0.6322, 0, 0.9461]], "relaxed_in": "r²SCAN", "starting_structure": "a calculated one from the Alexandria database"}, "values": {"sites": {"Ca1": {"Vzz_1e21_V_per_m2": 1.62, "asymmetry": 0.59, "isotope": "43Ca", "quadrupole_coupling_size_MHz": 1.6, "highest_NQR_line_MHz": 0.33}, "Ca2": {"Vzz_1e21_V_per_m2": 2.12, "asymmetry": 0.81, "isotope": "43Ca", "quadrupole_coupling_size_MHz": 2.09, "highest_NQR_line_MHz": 0.417}, "Ca3": {"Vzz_1e21_V_per_m2": -1.86, "asymmetry": 0.93, "isotope": "43Ca", "quadrupole_coupling_size_MHz": 1.83, "highest_NQR_line_MHz": 0.356}, "Ca4": {"Vzz_1e21_V_per_m2": -1.45, "asymmetry": 0.42, "isotope": "43Ca", "quadrupole_coupling_size_MHz": 1.43, "highest_NQR_line_MHz": 0.301}, "Ca5": {"Vzz_1e21_V_per_m2": 2.66, "asymmetry": 0.39, "isotope": "43Ca", "quadrupole_coupling_size_MHz": 2.63, "highest_NQR_line_MHz": 0.554}, "Cu": {"Vzz_1e21_V_per_m2": -1.65, "asymmetry": 0.55, "Vzz_axis": "at 75° to its shortest bond (to Ca)", "isotope": "63Cu", "quadrupole_coupling_size_MHz": 8.8, "highest_NQR_line_MHz": 4.62}, "Zn": {"Vzz_1e21_V_per_m2": -1.19, "asymmetry": 0.13, "isotope": "67Zn", "quadrupole_coupling_size_MHz": 3.5, "highest_NQR_line_MHz": 1.05}}}, "ground_state": {"method": "r²SCAN", "program": "dft", "energy_above_hull_meV_per_atom": 93, "magnetic_order": "none"}, "notes_on_the_results": {"notes": ["By Löwdin's projections, Cu's d orbitals hold 9.77 electrons, and dxy + dx²−y² − (dxz + dyz)/2 − dz² is −0.01, with z along the axis of Vzz. These counts move charge from anions to cations, so they compare only between sites with like neighbours, and to about 0.03 electron. A positive imbalance makes Vzz more positive, but uneven p orbitals, which aren't counted, often outweigh it.", "At Ca1, Ca2, Ca3, Ca4, Ca5 and Zn, a coarser mesh of k-points may change the gradient by up to a quarter, or by 0.04 × 10²¹ V/m² where it is small.", "Where the asymmetry is near 1, Vzz's sign and axis say little."]}, "run_times": {"this_property": ["r²SCAN single point with electric field gradients, 2 runs (11 atoms): 20 s (288 k-points) and 36 s (588 k-points) on 16 vCPUs (AMD EPYC).", "r²SCAN single point (11 atoms, 288 k-points): 26 s on 16 vCPUs (AMD EPYC).", "Together these used 22 vCPU-minutes."]}}